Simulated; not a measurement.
{"material": "amorphous La₆₈Sc₃₂ oxide", "family": "amorphous high-κ oxides", "design": {"base": "La", "second": "Sc", "second_percent": 32, "third": null, "third_percent": 0, "fourth": null, "fourth_percent": 0, "nitrogen": 0}, "nominal_atomic_percent": {"La": 27.2, "O": 60.0, "Sc": 12.8}, "method": "One cell of this glass, which learned potentials quenched from the melt and DFT then relaxed. One cell's values scatter about the glass's. Springs kept the hot anions from pairing. So fast a quench leaves more disorder than a real glass has, and the composition may really crystallise or unmix. VASP then calculated the cells in r²SCAN+rVV10 at one k-point, without spin. A cell counts as relaxed if no force is over 0.15 eV/Å. A learned potential proposes how the ions follow a strain or a field, and directions in which it slides are pinned. That can leave one cell's modulus a fifth too high. The moduli are Voigt's averages, an upper bound. Neighbours are counted within 1.32 times the cation's usual distance to its three nearest anions, and their means are over the cations. The mean bond length averages each kind of bond's median. The formation energy is from the elements' crystals and molecules, whose runs had their own cutoff and k-meshes, with no correction. The electrons' responses are plain r²SCAN's. The spectrum is of independent electrons on a finer mesh, with the empty bands raised by HSE06's shift. Tauc's line is fitted where α is 30,000 to 200,000 per cm, and no gap is given where it ends well below the cells' lowest transitions. The index is at 633 nm, from ε∞ in a finite field, with that spectrum's dispersion.", "check_against_measurements": {"summary": "Against measurements on dense films and bulk glasses of oxides and oxynitrides, this method's mean error, and its root-mean-square error in a change, were: density 1% low and 5% (45 cases); Young's modulus 18% low and 21% (29 cases); index 1% high and 3% (34 cases); dielectric constant κ 3% low and 37% (76 cases); Tauc gap 13% low and 23% (31 cases, and 1 with no value). Over amorphous materials of all sorts, they were 1% high and 2% for 50 bond lengths, and 1% high and 13% for 53 coordination numbers. No formation energy or thermal conductivity was compared.", "properties": {"density": {"bar": "met", "least_change_taken_as_resolved": "12%"}, "Young's modulus": {"bar": "missed, with an error in a change of 21% (23% among films), against a bar of 11% and 64% for predicting no change", "least_change_taken_as_resolved": "26%"}, "refractive index": {"bar": "missed, with an error in a change of 4.1% among films, against a bar of 3.5% and 19% for predicting no change", "least_change_taken_as_resolved": "7%"}, "dielectric constant κ": {"bar": "missed, with an error in a change of 37% (45% among films), against a bar of 15% and 90% for predicting no change", "least_change_taken_as_resolved": "57%"}, "Tauc gap": {"bar": "missed, with an error in a change of 23%, against a bar of 9% and 39% for predicting no change", "least_change_taken_as_resolved": "26%"}, "mean bond length": {"bar": "missed, with an error in a change of 2.7% among films, against a bar of 2% and 22% for predicting no change", "least_change_taken_as_resolved": "4%"}, "mean coordination number": {"bar": "missed, with an error in a change of 13% (15% among films), against a bar of 10% and 69% for predicting no change", "least_change_taken_as_resolved": "17%"}}}, "known_limit": "In the comparison with measurements, five of nine films with much La or Zr had a calculated κ of 1.6 to 1.8 times the measured one, though two of LaLuO₃ had a third too little. So a rise in κ that comes from adding either may not be real.", "atoms_in_the_cell": {"La": 27, "O": 60, "Sc": 13}, "density_g_per_cm3": 5.585, "youngs_modulus_gpa": 88.599, "mean_coordination": 6.275, "mean_bond_length_angstrom": 2.358, "formation_energy_ev_per_atom": -3.706, "static_dielectric_constant": 24.07, "refractive_index": 2.077, "tauc_gap_ev": 5.005, "bulk_modulus_gpa": 82.743, "shear_modulus_gpa": 33.521, "electronic_dielectric_constant": 4.176, "hse06_gap_between_levels_at_gamma_ev": 4.826, "failures": [], "structure_from_the_learned_potential": {"cubic_cell_side_angstrom": 11.632, "positions_angstrom": {"La": [[8.864, 8.688, 2.427], [2.239, 4.629, 4.404], [2.904, 10.072, 0.771], [6.617, 8.507, 10.952], [9.926, 10.961, 5.294], [7.757, 6.273, 7.966], [9.257, 1.066, 2.154], [4.092, 6.114, 7.047], [5.297, 1.465, 11.111], [10.437, 3.27, 10.744], [5.248, 2.769, 2.886], [4.712, 5.248, 10.277], [4.787, 2.402, 6.726], [0.381, 5.594, 7.889], [10.097, 7.031, 10.639], [1.849, 1.795, 1.475], [7.438, 5.285, 4.524], [2.531, 0.673, 9.215], [5.949, 10.754, 2.509], [10.744, 6.636, 4.89], [1.271, 9.126, 7.428], [7.472, 3.057, 8.929], [4.756, 7.075, 2.163], [2.979, 0.006, 4.55], [7.74, 5.104, 0.729], [0.903, 6.865, 1.378], [6.311, 8.839, 5.295]], "O": [[7.409, 1.086, 10.134], [8.628, 7.415, 4.411], [1.39, 6.914, 6.101], [6.243, 3.566, 11.112], [8.362, 7.491, 0.521], [7.01, 1.338, 2.689], [2.645, 5.327, 9.04], [2.379, 8.251, 2.602], [0.053, 5.147, 10.12], [9.872, 9.634, 10.637], [3.169, 2.788, 11.009], [1.791, 11.28, 2.531], [4.3, 0.547, 1.432], [6.203, 5.018, 2.606], [8.429, 8.077, 9.056], [0.093, 10.918, 8.914], [9.745, 5.811, 6.959], [0.637, 9.267, 0.661], [5.284, 7.411, 9.016], [3.65, 8.432, 6.713], [11.261, 1.25, 6.298], [3.807, 6.424, 4.458], [7.036, 1.452, 6.988], [5.838, 6.458, 0.167], [10.402, 10.687, 3.065], [10.276, 0.641, 11.402], [8.932, 11.199, 8.434], [4.936, 9.123, 0.89], [6.295, 3.239, 4.91], [0.761, 2.217, 8.697], [2.913, 10.0, 9.045], [9.663, 2.55, 8.686], [5.915, 10.219, 7.119], [1.369, 9.749, 4.909], [11.501, 7.846, 8.819], [4.275, 9.651, 4.16], [0.329, 3.969, 5.834], [5.892, 10.375, 9.791], [4.908, 1.303, 8.81], [6.516, 8.383, 2.963], [9.074, 1.501, 4.579], [10.543, 9.268, 6.633], [11.334, 2.38, 3.127], [10.335, 5.731, 0.979], [9.256, 3.194, 1.159], [9.653, 4.501, 3.993], [6.322, 6.624, 6.151], [2.97, 2.599, 3.425], [0.558, 5.434, 3.143], [1.672, 0.152, 11.305], [8.597, 5.053, 10.041], [0.605, 3.558, 0.641], [2.697, 1.023, 6.73], [7.647, 10.741, 4.53], [7.846, 10.706, 0.934], [2.835, 5.729, 0.401], [2.96, 3.868, 6.503], [5.092, 0.882, 4.603], [11.094, 8.007, 2.992], [5.744, 4.487, 8.107]], "Sc": [[8.644, 11.268, 10.79], [10.798, 4.191, 2.214], [2.841, 8.246, 4.694], [1.313, 2.486, 6.817], [1.89, 4.429, 10.822], [0.558, 9.703, 2.957], [11.571, 10.696, 10.988], [10.528, 2.835, 4.88], [9.906, 9.386, 8.539], [4.657, 9.274, 8.389], [10.669, 0.949, 8.213], [7.123, 1.177, 4.934], [6.756, 11.546, 8.328]]}}, "structure_relaxed_by_dft": {"cubic_cell_side_angstrom": 11.633, "positions_angstrom": {"La": [[8.861, 8.702, 2.464], [2.22, 4.622, 4.407], [2.889, 10.055, 0.76], [6.625, 8.515, 10.966], [9.944, 10.966, 5.285], [7.759, 6.285, 7.977], [9.266, 1.07, 2.144], [4.098, 6.121, 7.045], [5.294, 1.441, 11.113], [10.447, 3.309, 10.74], [5.262, 2.777, 2.879], [4.719, 5.247, 10.289], [4.783, 2.404, 6.718], [0.418, 5.581, 7.903], [10.103, 7.074, 10.643], [1.843, 1.777, 1.477], [7.423, 5.274, 4.545], [2.526, 0.679, 9.206], [5.947, 10.758, 2.5], [10.73, 6.647, 4.917], [1.28, 9.132, 7.421], [7.466, 3.054, 8.956], [4.75, 7.071, 2.16], [2.986, 11.63, 4.546], [7.75, 5.109, 0.741], [0.905, 6.844, 1.374], [6.3, 8.826, 5.299]], "O": [[7.414, 1.072, 10.131], [8.613, 7.42, 4.448], [1.417, 6.92, 6.132], [6.235, 3.551, 11.142], [8.376, 7.504, 0.544], [7.007, 1.341, 2.672], [2.659, 5.316, 9.057], [2.36, 8.246, 2.601], [0.088, 5.196, 10.152], [9.871, 9.645, 10.614], [3.175, 2.776, 11.02], [1.779, 11.27, 2.531], [4.279, 0.537, 1.433], [6.202, 5.018, 2.617], [8.423, 8.1, 9.053], [0.099, 10.929, 8.903], [9.728, 5.792, 6.972], [0.61, 9.229, 0.635], [5.282, 7.412, 9.018], [3.689, 8.45, 6.695], [11.249, 1.264, 6.301], [3.793, 6.418, 4.441], [7.035, 1.463, 6.985], [5.847, 6.463, 0.167], [10.416, 10.7, 3.046], [10.279, 0.642, 11.39], [8.942, 11.205, 8.394], [4.919, 9.129, 0.88], [6.294, 3.229, 4.915], [0.76, 2.246, 8.692], [2.918, 10.014, 9.034], [9.659, 2.551, 8.704], [5.967, 10.196, 7.126], [1.37, 9.74, 4.91], [11.499, 7.858, 8.8], [4.269, 9.633, 4.139], [0.316, 3.981, 5.839], [5.897, 10.383, 9.79], [4.911, 1.288, 8.805], [6.514, 8.373, 2.955], [9.071, 1.505, 4.581], [10.536, 9.255, 6.606], [11.337, 2.382, 3.129], [10.341, 5.728, 0.977], [9.26, 3.197, 1.147], [9.632, 4.498, 3.992], [6.309, 6.613, 6.161], [2.979, 2.601, 3.43], [0.542, 5.443, 3.153], [1.666, 0.144, 11.304], [8.595, 5.065, 10.058], [0.615, 3.575, 0.654], [2.675, 1.023, 6.716], [7.655, 10.734, 4.511], [7.841, 10.706, 0.926], [2.847, 5.726, 0.418], [2.947, 3.878, 6.511], [5.105, 0.855, 4.604], [11.078, 8.011, 3.01], [5.753, 4.478, 8.104]], "Sc": [[8.649, 11.269, 10.794], [10.795, 4.196, 2.221], [2.839, 8.239, 4.684], [1.303, 2.485, 6.809], [1.905, 4.412, 10.842], [0.557, 9.691, 2.951], [11.574, 10.695, 10.975], [10.519, 2.842, 4.879], [9.902, 9.386, 8.511], [4.67, 9.279, 8.391], [10.662, 0.963, 8.219], [7.128, 1.163, 4.939], [6.769, 11.551, 8.32]]}}, "run_times": ["melt and quench on the learned potential PET-MAD-S 1.6 (with VASP's single points, to correct its pressure), 6 runs (100 atoms): 9,078 to 9,155 s each on 4 vCPUs (AMD EPYC).", "r²SCAN+rVV10 relaxation in VASP, 6 runs (100 atoms): 583 to 3,527 s each on 16 vCPUs (AMD EPYC, Intel Xeon).", "r²SCAN response to a field in VASP, 4 runs (100 atoms): 3,567 to 6,084 s each on 16 vCPUs (AMD EPYC, Intel Xeon).", "r²SCAN+rVV10 force constants in VASP, 4 runs (100 atoms): 1,132 to 1,529 s each on 16 vCPUs (AMD EPYC, Intel Xeon).", "r²SCAN+rVV10 elastic constants in VASP, 6 runs (100 atoms): 1,807 to 3,205 s each on 16 vCPUs (AMD EPYC, Intel Xeon).", "HSE06 levels in VASP, 4 runs (100 atoms): 551 to 687 s each on 16 vCPUs (AMD EPYC).", "r²SCAN optical spectrum in VASP, 4 runs (100 atoms): 979 to 3,236 s each on 16 vCPUs (AMD EPYC, Intel Xeon)."]}